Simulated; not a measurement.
{"formula": "Ba2BiSbO6", "space_group": "R-3", "property": "point defect", "of": {"defect": "Sn on Bi's site"}, "method": {"name": "HSE06 supercell at one k-point, with the atoms held where r²SCAN left them after a search in PBEsol, and corrected for its size", "program": "VASP 6.6.1, with our DFT code for the band gap and the permittivities, and pydefect 0.10.1 for the correction"}, "notes": ["Charges from +1 to −1 were calculated, in a supercell of 60 atoms whose images lie 10.4 Å apart. There, at one mean-value k-point, away from Γ, VASP relaxed nine defect structures with PBEsol, and then, with r²SCAN, the best at each charge that the defect held. A relaxation stops, often at its first step in the second functional, once it is predicted to gain under 4 meV more in the first or 8 meV in the second, and that gain is counted. One that runs out of steps may have up to 50 meV left. The size correction (after Kumagai and Oba) uses a static permittivity of 29 to 35 by axis.", "Only the nearest neighbours are listed, so longer bonds may be left out.", "In such a compound of Bi, HSE06's gap may be too wide as well as too narrow, and the levels' depths err with it.", "The remaining notes are on the crystal's structure and ground state.", "With spin–orbit coupling a gap in r²SCAN is usually too narrow, so it needn't be nearer the real one than the gap without."], "values": {"host_band_gap_eV": 2.87, "stable_charges": [1, -1], "transition_levels": [{"charges": "+1/-1", "above_valence_band_eV": 2.14, "below_conduction_band_eV": 0.73}]}, "structure": {"cell": {"a": 6.08, "c": 14.73}, "sites": [["Ba", "6c", 0, 0, 0.251], ["Bi", "3a", 0, 0, 0], ["Sb", "3b", 0, 0, 0.5], ["O", "18f", 0.027, 0.4679, 0.2448]], "relaxed_in": "r²SCAN", "starting_structure": "a measured one from the Crystallography Open Database"}, "ground_state": {"method": "r²SCAN", "program": "our DFT code", "energy_above_hull_meV_per_atom": 0, "magnetic_order": "none"}, "notes_on_the_results": {"notes": ["VASP then ran HSE06 on three of the defect's structures and on the perfect cell, with the atoms held. Those are the states that were stable in r²SCAN or might become so, and the hybrid hasn't tested any other charge. The valence-band top is the perfect cell's highest level, moved by r²SCAN's step from its k-point to the true top, and the gap of 2.9 eV is HSE06's by our DFT code. These values leave out spin–orbit coupling, which narrows the ground state's gap by 0.27 eV.", "As the Fermi level rises through the gap, the defect's charge goes from +1 to −1. (+1/−1) lies 2.14 eV above the valence-band top and 0.73 eV below the conduction-band bottom. It takes more than one electron at once (negative U), and there the charge 0 lies 0.31 eV higher.", "Counting from the valence-band top, the study from r²SCAN's energies, in the same gap, has (+1/−1) at 2.24 eV.", "At a charge of −1, it has 6 O at 2.33 to 2.36 Å, where Bi had 6 O at 2.32 Å. At a charge of +1, it has 6 O at 2.13 Å, where Bi had 6 O at 2.32 Å.", "The remaining notes are on the crystal's structure and ground state.", "Without spin–orbit coupling, a wide gap in r²SCAN of an oxide of Bi is typically within about 10% of the measured edge of absorption."], "on_the_method": {"known_error": "Twenty donors' levels were 0.13 eV from measured ones on average, but the eight deeper than 0.1 eV were 0.3 off and the worst 1.2."}}, "run_times": {"this_property": ["Our DFT code, r²SCAN single point (10 atoms, 4×4×4 k-mesh): 6 s on 4 vCPUs (AMD EPYC).", "Our DFT code, HSE06 single point with band energies (10 atoms, 4×4×4 k-mesh, bands at 2 k-points): 34 s on 16 vCPUs (AMD EPYC).", "Our DFT code, r²SCAN single point with band energies (10 atoms, 5×5×5 k-mesh, bands at 4 k-points): 9 s on 4 vCPUs (AMD EPYC).", "Our DFT code, r²SCAN DFPT Γ-point phonons, permittivity and Born charges with their ground state (10 atoms, 4×4×4 k-mesh, further k-points of its own for the field's response): 26 s on 16 vCPUs (AMD EPYC).", "pydefect, finite-size charge corrections, 10 runs: 2 to 3 s each on 4 vCPUs (AMD EPYC), summing to 22 s.", "Its runs, timed or not, include those on the perfect crystal, and the semilocal search for the defect's structures."]}}